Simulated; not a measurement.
{"formula": "Pb4CrSb3O13", "space_group": "R3m", "property": "magnetic ground state among collinear orders", "method": {"name": "r²SCAN+U (U = 1 eV on Cr)", "program": "dft", "known_error": "On oxides and halides with a U in our tests, it told rightly whether a magnet has a net moment or is an antiferromagnet in 158 of 184, missed measured ordered moments by 0.3 μB on average, and gave an order to 10 of 11 that really have none. Its competing phases and elements may have used any of our builds. Put on one zero, their energies agreed within 0.13 meV per atom in nine of ten, but about one magnetic run in fifty ended in another state."}, "notes": ["The moments are spins alone, and a site's is that within a sphere whose radius is about 0.4 of its atom's shortest bond.", "The values with spin–orbit coupling rest on a further run, with no atom moved and the spins started along c. All the others leave it out.", "In our tests on oxides, the gap in r²SCAN with a U missed measured ones by 0.5 eV on average, and was about as often too wide as too narrow.", "With spin–orbit coupling a gap in r²SCAN+U is usually too narrow, so it needn't be nearer the real one than the gap without."], "caution": "Some of these results are doubtful; see the notes after them.", "values": {"magnetic_order": "antiferromagnetic", "kind_of_order_is_decided_in_this_method": true, "net_moment_μB_per_formula_unit": 0.0, "site_moments_μB": {"Cr": [2.46, -2.46]}, "with_spin_orbit": {"sizes_of_spin_moments_μB": {"Cr": 2.46}}, "without_it_on_the_same_k_points": {"sizes_of_spin_moments_μB": {"Cr": 2.46}}, "list_of_orders": [{"order": "the ground state's order (spins opposed in 2/3 of the Cr–Cr pairs at 7.38 Å)", "energy_meV_per_magnetic_atom": -1.1}, {"order": "spins opposed in 1/3 of the Cr–Cr pairs at 7.38 Å", "energy_meV_per_magnetic_atom": -0.8}, {"order": "spins opposed in all of the Cr–Cr pairs at 7.38 Å", "energy_meV_per_magnetic_atom": -0.8}, {"order": "parallel spins", "energy_meV_per_magnetic_atom": 0}]}, "structure": {"cell": {"a": 7.445, "c": 18.005}, "sites": [["Pb", "3a", 0, 0, 0], ["Pb", "9b", 0.1643, 0.8357, 0.8364], ["Cr", "3a", 0, 0, 0.5015], ["Sb", "9b", 0.1662, 0.8338, 0.3357], ["O", "3a", 0, 0, 0.1261], ["O", "9b", 0.1305, 0.8695, 0.441], ["O", "9b", 0.1318, 0.8682, 0.6924], ["O", "9b", 0.2001, 0.7999, 0.2295], ["O", "9b", 0.2029, 0.7971, 0.9799]], "relaxed_in": "r²SCAN+U (U = 1 eV on Cr)", "starting_structure": "a calculated one from the Materials Project"}, "ground_state": {"method": "r²SCAN+U", "program": "dft", "energy_above_hull_meV_per_atom": 0}, "notes_on_the_results": {"notes": ["By their coarse meshes of k-points, the list's energies can be several meV off.", "Spins are opposed in 2/3 of the Cr–Cr pairs at 7.38 Å and in 2/3 at 7.44 Å. The spins form alternating (012) layers, 5.2 Å apart. With its spins parallel, the net moment is 3.00 μB per formula unit, which counts the spin outside the spheres too. The spins lie 7.4 Å or more apart and hardly couple, so they would be paramagnetic at all but the lowest temperatures.", "This is the lowest state found from five collinear starts. The list's distances and energies, per Cr, are from rougher runs with fewer k-points, on the structure relaxed from parallel spins. With the full k-points, and relaxed only where that promised a gain, this state lies 1.1 meV per Cr below parallel spins. Relaxing this order promised next to no gain, so its structure is the one to which the parallel start relaxed. The list leaves out the state without moments, which lies at +3186.", "The ground state's band edges weren't searched for again with spin–orbit coupling, so its gap with that may be too wide."]}}